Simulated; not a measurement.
{"formula": "LaYTeO6", "space_group": "P-31c", "property": "electronic permittivity and Born charges", "method": {"name": "HSE06 perturbation theory, with the ions held, on the structure from r²SCAN", "program": "dft", "known_error": "In our tests of HSE06 on 19 crystals without moments, the electronic permittivity was typically 2% from the measured one, and at worst 35% too low."}, "notes": ["The indices and the reflectance, at normal incidence, hold well below the gap and above the vibrations, and the polarisability is by Clausius and Mossotti's relation. A single permittivity is a mean over directions, and the single index and the reflectance follow from the mean electronic permittivity. The principal indices are listed lowest first, and the birefringence is their spread.", "Tensors have x along a and y in the plane of a and b, and a Born tensor is that of the atom at its site's listed position, with a row for each direction of the field.", "The structure's stability wasn't tested in HSE06.", "The values leave out spin–orbit coupling.", "The remaining notes are on the crystal's structure and ground state.", "The gap in r²SCAN is typically 20 to 30% too narrow, by our tests."], "values": {"electronic_permittivity": 3.47, "refractive_index": 1.86, "principal_refractive_indices": [1.802, 1.893, 1.893], "birefringence": 0.091, "reflectance_below_the_gap": 0.091, "electronic_polarisability_Å3_per_formula_unit": 14.5, "electronic_permittivity_tensor": [[3.58, 0, 0], [0, 3.58, 0], [0, 0, 3.25]], "born_charges_e": [{"site": "La", "mean": 4.4, "tensor": [[4.28, -0.25, 0], [0.25, 4.28, 0], [0, 0, 4.65]]}, {"site": "Y", "mean": 3.66, "tensor": [[4.17, 0, 0], [0, 4.17, 0], [0, 0, 2.64]]}, {"site": "Te", "mean": 5.16, "tensor": [[5.45, 0, 0], [0, 5.45, 0], [0, 0, 4.57]]}, {"site": "O", "mean": -2.2, "tensor": [[-2.23, -0.23, 0.25], [-0.18, -2.4, -0.79], [0.23, -0.83, -1.98]]}]}, "structure": {"cell": {"a": 5.582, "c": 9.959}, "sites": [["La", "2b", 0, 0, 0], ["Y", "2c", "1/3", "2/3", 0.25], ["Te", "2d", "2/3", "1/3", 0.25], ["O", "12i", 0.0439, 0.3835, 0.6406]], "relaxed_in": "r²SCAN", "starting_structure": "a calculated one from the Alexandria database"}, "ground_state": {"method": "r²SCAN", "program": "dft", "energy_above_hull_meV_per_atom": 81, "magnetic_order": "none"}, "run_times": {"this_property": ["HSE06 single point (18 atoms, 12 k-points): 12 s on 16 vCPUs (Intel Xeon).", "HSE06 DFPT permittivity and Born charges with their ground state (18 atoms, 12 k-points, further k-points of its own for the field's response): 81 s on 16 vCPUs (Intel Xeon).", "Together these used 25 vCPU-minutes."]}}